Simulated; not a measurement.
{"formula": "NiMn4O8", "space_group": "C2/m", "property": "electric field gradients and quadrupole couplings", "method": {"name": "r²SCAN+U (U = 2.4 eV on Ni and 1.7 eV on Mn)", "program": "our DFT code", "known_error": "In our tests on 74 crystals, none a known magnet or with a U, 83 quadrupole couplings lay typically 10% from the measured ones, but small ones can be far off, and in four salts with nearly degenerate d orbitals Fe's Mössbauer splittings were mostly 1.6 to 3 times too large."}, "notes": ["The gradients are for atoms at rest. Vzz is the tensor's principal value of largest size. A coupling is the size of eQVzz/h, for the isotope's tabulated quadrupole moment Q (Stone, IAEA, INDC(NDS)-0833, 2021). A site's number counts its element's sites in the structure's order.", "The gradient at Ni is less sure than the known error says. In our repeats of gradients over 0.3 × 10²¹ V/m² that passed our other checks, our DFT code's and VASP's sizes differed by over a quarter at 17 of 48 sites of Ni and 12 of 44 of Ir, against 4% of all others.", "The gradients are those of the magnetic state, whose order, uneven filling of the orbitals or slight distortion can give a site a gradient or an asymmetry that the structure's symmetry forbids. Where it makes a site's atoms differ, the largest is given. An NQR line leaves out the hyperfine field of that order, which would split it.", "The remaining notes are on the crystal's structure and ground state.", "r²SCAN+U can choose the wrong magnetic order, or give one to a crystal that really has none."], "caution": "Some of these results are doubtful; see the notes after them.", "values": {"sites": {"Ni": {"Vzz_1e21_V_per_m2": 2.45, "asymmetry": 0.47, "isotope": "61Ni", "quadrupole_coupling_size_MHz": 9.58, "highest_NQR_line_MHz": 4.96}, "Mn1": {"Vzz_1e21_V_per_m2": -1.13, "asymmetry": 0.52, "Vzz_axis": "at 46° to its shortest bond (to O)", "isotope": "55Mn", "quadrupole_coupling_size_MHz": 9.03, "highest_NQR_line_MHz": 2.58}, "Mn2": {"Vzz_1e21_V_per_m2": 1.88, "asymmetry": 0.9, "Vzz_axis": "along a", "isotope": "55Mn", "quadrupole_coupling_size_MHz": 15.0, "highest_NQR_line_MHz": 4.04}, "Mn3": {"Vzz_1e21_V_per_m2": 3.69, "asymmetry": 0.72, "Vzz_axis": "at 85° to its shortest bond (to O)", "isotope": "55Mn", "quadrupole_coupling_size_MHz": 29.4, "highest_NQR_line_MHz": 8.14}, "O1": {"Vzz_1e21_V_per_m2": -3.81, "asymmetry": 0.34, "isotope": "17O", "quadrupole_coupling_size_MHz": 2.36, "highest_NQR_line_MHz": 0.692}, "O2": {"Vzz_1e21_V_per_m2": -2.21, "asymmetry": 0.16, "isotope": "17O", "quadrupole_coupling_size_MHz": 1.37, "highest_NQR_line_MHz": 0.408}, "O3": {"Vzz_1e21_V_per_m2": -4.69, "asymmetry": 0.58, "isotope": "17O", "quadrupole_coupling_size_MHz": 2.9, "highest_NQR_line_MHz": 0.823}}}, "structure": {"cell": {"a": 10.168, "b": 5.718, "c": 5.855, "beta": 123.65}, "sites": [["Ni", "2a", 0, 0, 0], ["Mn", "2b", 0, 0.5, 0], ["Mn", "2c", 0, 0, 0.5], ["Mn", "4e", 0.25, 0.25, 0], ["O", "4i", 0.2336, 0, 0.1954], ["O", "4i", 0.2468, 0, 0.778], ["O", "8j", 0.0259, 0.2536, 0.7897]], "relaxed_in": "r²SCAN+U (U = 2.4 eV on Ni and 1.7 eV on Mn)", "starting_structure": "a calculated one from the Materials Project"}, "ground_state": {"method": "r²SCAN+U", "program": "our DFT code", "energy_above_hull_meV_per_atom": 118, "magnetic_order": "ferrimagnetic", "kind_of_order_is_decided_in_this_method": false}, "notes_on_the_results": {"notes": ["By Löwdin's projections, Mn1's d orbitals hold 5.02 electrons, and dxy + dx²−y² − (dxz + dyz)/2 − dz² is +0.08, with z along the axis of Vzz; Mn2's d orbitals hold 5.10 electrons, and dxy + dx²−y² − (dxz + dyz)/2 − dz² is +0.02, with z along the axis of Vzz; Mn3's d orbitals hold 5.00 electrons, and dxy + dx²−y² − (dxz + dyz)/2 − dz² is +0.06, with z along the axis of Vzz. These counts move charge from anions to cations, so they compare only between sites with like neighbours, and to about 0.03 electron. A positive imbalance makes Vzz more positive, but uneven p orbitals, which aren't counted, often outweigh it.", "At Ni, O1, O2 and O3, a coarser mesh of k-points may change the gradient by up to a quarter, or by 0.04 × 10²¹ V/m² where it is small.", "Where the asymmetry is near 1, Vzz's sign and axis say little.", "The remaining notes are on the crystal's structure and ground state.", "Another structure of this formula, one from Alexandria in space group C2/m too but with its atoms arranged differently, lies 58 meV per atom below the crystal.", "The magnetic order is undecided, since the lowest states are too close to rank with confidence.", "The electrons with a U may settle in several states, and this is the lowest that a search found in this cell.", "The crystal comes out as a metal with its U, which suits insulators: a U favours moments, and an order of charges or orbitals that would open a gap can be missed."]}, "run_times": {"this_property": ["Our DFT code, r²SCAN+U single point with electric field gradients, 2 runs (13 atoms, spin-polarised): 27 s (576 k-points) and 2.4 min (11×11×11 k-mesh) on 16 vCPUs.", "Our DFT code, r²SCAN+U single point (13 atoms, 576 k-points, spin-polarised): 87 s on 16 vCPUs (Intel Xeon).", "Together these used 68 vCPU-minutes."]}}